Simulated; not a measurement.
{"fragment": "AlI3", "formula": "AlI3", "face": "Mo(110)", "about": "Part of a network of reactions for the thermal atomic layer deposition of Mo on itself. The slab was cut from the crystal at rev-vdW-DF2's lattice (a = 3.149 Å), and is 6.7 Å thick, with its lowest 50% of atoms held. In rev-vdW-DF2's tests of this slab with Cl, CO and an adatom, a finer k-mesh than the energies' moved an energy of adsorption by up to 0.03 eV (1.5%), a wider cell (where the site was the same) by 0.02 eV (0.8%), and more held layers by 0.02 eV (0.9%), where the percentages are of those energies' mean size. ", "method": "Plane-wave PAW DFT. rev-vdW-DF2 made the structures and vibrations, from starts that learned potentials proposed, and r²SCAN+rVV10, optB88-vdW and RPBE are single points on those structures. optB88-vdW is close kin to rev-vdW-DF2, so their agreement shows little, and RPBE has no dispersion, so it binds large fragments too weakly. A star marks what is adsorbed. Each fragment is alone in its cell on a clean face, where a film that grows is crowded and rough. Energies are electronic, with no zero-point energy unless they say so. The slab is Mo64, with its lowest 32 atoms held, in a cell of 1.12 nm² by 27.5 Å, with a dipole correction. Its k-mesh is 2×2 shifted for structures and 3×3 for energies, which are extrapolated from a Gaussian smearing of 0.2 eV. Each energy had a search for lower electronic states. rev-vdW-DF2's also tested for a magnet, and the other methods have spin only where it found one. Free molecules and solids were relaxed in rev-vdW-DF2 too, in cells and meshes of their own, and each method has one cutoff for them and the slab. Atoms count as bonded within 1.22 times the sum of their covalent radii plus 0.1 Å, and hollows of different stacking aren't told apart. Wavenumbers are with the slab held still, so by the reduced mass the stretch of a bond to one of its atoms is too low, by up to about half where that atom is much the lighter.", "search": "The learned potential PET-MAD relaxed 112 starts, which were made by bringing the free molecule down onto the face, so a form that lies behind a barrier isn't among them. It then tried 64 changes to the lowest. Another learned potential relaxed 144 more starts. DFT relaxed 5 of the proposed structures.", "known_errors": ["Against 9 binding energies of H, O and small molecules on Ru, Rh and Ir, derived from measurements, the mean absolute error was 0.33 eV (29% of the mean size) in rev-vdW-DF2, 0.49 (43%) in r²SCAN+rVV10, 0.33 (29%) in optB88-vdW and 0.29 (25%) in RPBE. In rev-vdW-DF2, all of them were too strong. RPBE's error is mostly that of NH₃ and two alkanes, which it binds too weakly or not at all. In rev-vdW-DF2, 7 differences between them of over 0.2 eV (0.61 on average) were 25% off, and 100% had the right sign. So rev-vdW-DF2 missed our pass mark (0.2 eV and 25%, with differences under 50% off and 85% right in sign). Trends between faces are barely tested. No measured case had a halogen, a precursor or a large ligand, or was on Mo or a compound.", "In all 26 whole reactions that were checked against tabulated enthalpies (of metal halides, carbonyls and RuO₄), all four methods put the way from the gaseous precursor to the film too far uphill, by a mean 1.6 to 1.9 eV a molecule (47% to 57% of the mean size). Their spread doesn't show this error, and how it's shared among the steps is unknown.", "A random 75 early fragments were searched again, about three times as hard and from another seed. In rev-vdW-DF2 that found a state over 0.1 eV lower (3% of a mean formation energy) in 6 of them, by at most 0.8 eV. The larger ones among them had had about 50 to 65 starts on PET-MAD, where later ones have 112."], "first_starts_that_became_something_else_on_PET-MAD": {"AlI* + 2 I*": 83, "Al* + 3 I*": 24}, "outcome": "No minimum was found in which it stays whole. In rev-vdW-DF2 the lowest of its starts relaxed to AlI* + 2 I*.", "run_times": ["a search for a fragment's poses with the learned potential PET-MAD (68 atoms): 328 s on 16 vCPUs (AMD EPYC).", "relaxations with a learned potential, and not DFT (68 atoms): 48 s on one shared H100.", "rev-vdW-DF2 relaxation of a slab, 6 runs (64 to 68 atoms): 29 to 927 s each on 16 vCPUs (AMD EPYC, Intel Xeon).", "rev-vdW-DF2 single point on a slab, with a search for lower electronic states, 2 runs (64 atoms): 26 to 284 s each on 16 vCPUs (AMD EPYC).", "r²SCAN+rVV10 single point on a slab, with a search for lower electronic states (64 atoms): 130 s on 16 vCPUs (AMD EPYC).", "optB88-vdW single point on a slab, with a search for lower electronic states (64 atoms): 62 s on 16 vCPUs (AMD EPYC).", "RPBE single point on a slab, with a search for lower electronic states (64 atoms): 35 s on 16 vCPUs (AMD EPYC)."]}